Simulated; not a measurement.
{"formula": "InGa3P4", "space_group": "P-43m", "property": "lattice thermal conductivity", "of": {"temperature_K": 600}, "method": {"name": "the phonons' Boltzmann equation with three-phonon, four-phonon and isotope scattering, and wave-like tunnelling between branches, on forces from r²SCAN", "program": "The DFT code, phono3py 4.13 and FourPhonon 1.3, with our own scripts for the force constants", "known_error": "In our test of r²SCAN near 300 K on 44 crystals that are bonded in three dimensions, it lay typically 13% above single crystals' measured values and 50% above polycrystals', and one in ten was off by a factor of 2."}, "notes": ["The conductivity is the ordered model's. Scattering by disorder is left out, so the disordered alloy's may be several times lower, above all where it mixes unlike masses.", "The conductivity is a mean over directions, for the perfect lattice as it is at 0 K, whether or not that survives to this temperature.", "The force constants were fitted to the forces in 78 randomly displaced supercells, with Born charges found by perturbation theory with r²SCAN.", "The strongest bonds set the cubic forces' share, which says little of a loosely held atom.", "The carriers' medians are weighted by the heat that each mode carries, and that of the free path needn't be the product of the other two. These medians follow whichever modes still carry the heat, so more scattering can raise them.", "Branches are counted from the lowest at each wavevector.", "The phonons' mesh has 1,331 wavevectors, and a listed mode's share of the heat is that of all its equivalent wavevectors together. The modes nearest Γ also stand for the longer waves that the mesh misses, so their shares, and those of the lowest frequencies, depend on the mesh. The four-phonon rates are sampled at random, so the lifetime and share of a mode that is scattered mostly that way can be far off.", "Tunnelling between branches is in the conductivity, and is left out of the shares of the heat and of the medians. Tunnelling isn't calculated again for any figure in grains, with one isotope or without four-phonon scattering.", "The grains' walls are taken to scatter every phonon.", "Wavevectors q are in the reciprocal axes of the conventional cell.", "The remaining notes are on the crystal's structure and ground state.", "The gap in r²SCAN is typically 20 to 30% too narrow, by our tests."], "values": {"conductivity_W_per_m_K": 24, "isotopically_pure_conductivity_W_per_m_K": 25, "conductivity_in_100_nm_grains_W_per_m_K": 8.7, "lattice_thermal_diffusivity_mm2_per_s": 13, "isochoric_heat_capacity_MJ_per_m3_K": 1.86, "heat_carriers": {"median_free_path_nm": 240, "median_speed_km_per_s": 2.9, "median_lifetime_ps": 88, "percent_of_heat_capacity_that_carries_half_the_heat": 1.2}, "frequency_below_which_heat_is_carried_cm-1": {"50%": 58, "90%": 105}, "percent_of_heat_by_frequency_cm-1": {"0 to 40": 23, "40 to 60": 31, "60 to 80": 26, "80 to 100": 8, "100 to 120": 5, "120 to 140": 1, "140 to 160": 2, "over 160": 4}, "percent_of_heat_by_branch": {"1": 30, "2": 29, "3": 25, "4": 2, "5": 2, "6": 3, "7 to 24": 10}, "modes_that_carry_the_most_heat": [{"branch": 3, "at": "q = (2/11, 1/11, 0)", "equivalent_wavevectors": 24, "frequency_cm-1": 68, "speed_km_per_s": 5.0, "lifetime_ps": 89, "percent_of_heat": 4.9}, {"branch": 3, "at": "q = (1/11, 1/11, 0)", "equivalent_wavevectors": 12, "frequency_cm-1": 45, "speed_km_per_s": 5.6, "lifetime_ps": 110, "percent_of_heat": 4.8}, {"branch": 3, "at": "q = (1/11, 0, 0)", "equivalent_wavevectors": 6, "frequency_cm-1": 30, "speed_km_per_s": 5.4, "lifetime_ps": 190, "percent_of_heat": 4.6}, {"branch": 1, "at": "q = (1/11, 1/11, 0)", "equivalent_wavevectors": 12, "frequency_cm-1": 21, "speed_km_per_s": 2.7, "lifetime_ps": 430, "percent_of_heat": 4.4}, {"branch": 3, "at": "q = (1/11, 1/11, 1/11)", "equivalent_wavevectors": 8, "frequency_cm-1": 58, "speed_km_per_s": 5.8, "lifetime_ps": 120, "percent_of_heat": 3.4}, {"branch": 1, "at": "q = (1/11, 0, 0)", "equivalent_wavevectors": 6, "frequency_cm-1": 20, "speed_km_per_s": 3.6, "lifetime_ps": 290, "percent_of_heat": 3.1}, {"branch": 2, "at": "q = (1/11, 0, 0)", "equivalent_wavevectors": 6, "frequency_cm-1": 20, "speed_km_per_s": 3.6, "lifetime_ps": 290, "percent_of_heat": 3.1}, {"branch": 2, "at": "q = (3/11, 2/11, 1/11)", "equivalent_wavevectors": 48, "frequency_cm-1": 63, "speed_km_per_s": 2.9, "lifetime_ps": 92, "percent_of_heat": 3.0}], "heat_capacity_weighted_anharmonic_linewidth_percent_of_frequency": 1.1, "cubic_forces_at_classical_thermal_displacements_percent_of_harmonic": 22, "four_phonon_percent_of_heat_carrying_phonons_scattering": 32, "tunnelling_percent_of_conductivity": 1}, "structure": {"cell": {"a": 5.566}, "sites": [["In", "1a", 0, 0, 0], ["Ga", "3c", 0, 0.5, 0.5], ["P", "4e", 0.2602, 0.2602, 0.2602]], "relaxed_in": "r²SCAN", "starting_structure": "an ordered model of a disordered alloy, made by putting other elements into a structure from the Materials Project or the Crystallography Open Database and relaxing it with the learned potential PET-OMat"}, "ground_state": {"method": "r²SCAN", "program": "dft", "energy_above_hull_meV_per_atom": 25, "magnetic_order": "none"}, "notes_on_the_results": {"notes": ["The conductivity would be 58% higher without four-phonon scattering, and unchanged in the relaxation-time approximation.", "Our own correction for the longest sound waves, which phono3py's mesh samples poorly, gives 10% of the conductivity.", "A separate calculation of its harmonic spectrum, by frozen waves, found no imaginary mode at its own wavevectors."]}, "run_times": {"this_property": ["Drawing of randomly displaced supercells: 1 s on 4 vCPUs (Intel Xeon).", "r²SCAN single point, 48 runs: from 5 s (40 atoms, 9 k-points) to 12 s (32 atoms, 18 k-points) on 16 vCPUs (AMD EPYC), summing to 7.2 min.", "r²SCAN single point, 34 runs: from 11 s (24 atoms, 18 k-points) to 27 s (32 atoms, 12 k-points) on 4 vCPUs, summing to 9.5 min.", "r²SCAN DFPT permittivity and Born charges with their ground state (8 atoms, 5×5×5 k-mesh, 7×7×7 k-mesh for the density and further k-points of its own for the field's response): 45 s on 4 vCPUs (AMD EPYC).", "phono3py and FourPhonon, phonon Boltzmann transport with three-phonon scattering and randomly sampled four-phonon processes, after a fit of force constants to given forces (8 atoms, 1,331 three-phonon q-points): 64 s on 16 vCPUs (AMD EPYC).", "Together these used 2.9 vCPU-hours."]}}